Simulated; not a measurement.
{"formula": "LiNbO2", "space_group": "P6_3/mmc", "property": "vacancy", "of": {"defect": "Li vacancy", "charge": 0}, "method": {"name": "r²SCAN supercell, relaxed in a fixed cell", "program": "dft", "known_error": "In 25 pure metals the vacancy's energy was 0.3 eV from the measured one on average and up to 1.1 eV off, and five vacancies other than O's in compounds with a gap were 0.2 to 1.1 eV too low; no alloy or metallic compound was checked, and of magnetic compounds only two oxides, whose O vacancies were 0.3 and 0.9 eV too high."}, "notes": ["It is in a supercell of 96 atoms that repeats every 10.1 Å.", "In the compound the chemical potential of Li is at most its element's, and wherever it is lower, the vacancy costs less by as much.", "This functional tends to spread holes that may really be localised, with a distortion and a deep level, and no starting structure was made to localise one.", "Only the neutral defect was calculated, though in a crystal with a gap a charged one may cost less.", "The remaining notes are on the crystal's structure and ground state.", "The gap in r²SCAN is typically 20 to 30% too narrow, by our tests."], "caution": "Some of these results are doubtful; see the notes after them.", "values": {"formation_energy_with_its_atom_put_in_its_element_eV": 2.22, "the_same_with_no_atom_moved_eV": 2.56, "element_as": "bcc Li (space group Im-3m)", "change_of_net_moment_muB": null}, "structure": {"cell": {"a": 2.903, "c": 10.436}, "sites": [["Li", "2a", 0, 0, 0], ["Nb", "2c", "1/3", "2/3", 0.25], ["O", "4f", "1/3", "2/3", 0.6232]], "relaxed_in": "r²SCAN", "starting_structure": "a measured one from the Crystallography Open Database"}, "ground_state": {"method": "r²SCAN", "program": "dft", "energy_above_hull_meV_per_atom": 0, "magnetic_order": "none"}, "notes_on_the_results": {"notes": ["Relaxing moves the nearest atoms: 6 O by 0.06 Å outwards on average.", "It has no moment in this cell, where both spins share an odd number of electrons equally, though a lone vacancy would have at least one unpaired. The crystal's gap in r²SCAN is 1.84 eV, and the vacancy leaves 1.0 holes in the valence band or near it. Electrons or holes crowd the band of so small a cell, and an estimate of that, 0.23 eV, has been taken off the energy. Even so, the vacancy's energy can lie 0.5 eV from a lone one's.", "A learned potential (PET-OMat) gave DFT its first guess, and found no other low minimum by pushing the atoms around this vacancy."]}, "run_times": {"this_property": ["The learned potential PET-OMat, relaxations of a supercell with a vacancy (95 atoms, 1 defect position): 38 s on 16 vCPUs (Intel Xeon).", "r²SCAN relaxation in a fixed cell, 2 runs (2×2×2 k-mesh, 4 steps): 38 s (95 atoms) and 42 s (96 atoms) on 16 vCPUs (AMD EPYC).", "r²SCAN single point, 3 runs (95 atoms): from 16 s (3×3×3 k-mesh) to 45 s (2×2×2 k-mesh, spin-polarised) on 16 vCPUs (AMD EPYC), summing to 1.7 min.", "r²SCAN single point, 3 runs: from 2 s (8 atoms, 324 k-points) to 34 s (95 atoms, 2×2×2 k-mesh) on 4 vCPUs (AMD EPYC), summing to 38 s.", "Together these used 62 vCPU-minutes.", "Its runs, timed or not, include those on the perfect crystal, but not any shared ones behind its element's energy."]}}